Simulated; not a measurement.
{"formula": "CaCoSnO4", "space_group": "Imma", "property": "orbital make-up of the electronic states", "method": {"name": "r²SCAN+U (U = 2.3 eV on Co), with Löwdin's projections of the states", "program": "our DFT code", "known_error": "In our tests on eleven compounds of Cr to Ni, VASP's U, which acts on other orbitals than our DFT code's, gave the d states 1 to 9 points more of the valence edge, in one made the lowest empty state another band's, and moved the d states' centre up by up to 0.4 eV and the anion's p down by up to 0.6 in the five where those were compared, while another choice of orbitals often changes a share by 10 to 60% of itself."}, "notes": ["Our DFT code projects the states on free atoms' orbitals, made orthogonal by Löwdin's method, and our own script averages over energy, so counts and shares are approximate.", "A shell's centre is the mean energy of the middle 80% of its filled states, over all its element's atoms, and its marks are the means around their 10% and 90% points. Its count includes its share of the bonds, so a formally empty shell has one too.", "What a shell has below the lowest energy that is counted, as in the 2s bands of N, O and F, is left out, so its count can be short.", "Energies are from the valence-band top, and states are counted down to −12 eV, or −17 for Sn 5s. A shell may have gaps between its marks, so its centre is a mean and needn't be a level. Weight in a distant band can pull a mark far out, and the centre too.", "The U lowers the filled states of the shell that it acts on and raises the empty ones, so these figures depend on its size.", "The shares of the highest filled and the lowest empty state are means over any states that are degenerate with them. Those within 0.3 eV can differ, since a flatter band nearby can outweigh that state.", "The empty d shell of Ca is projected on for the shares, and not for the counts.", "The d shell of Ca is wide enough to take in part of the neighbours' states, so its weight in the filled states can be too high.", "These states are calculated without spin–orbit coupling, which would split Sn 5p.", "The remaining notes are on the crystal's structure and ground state.", "In our tests on oxides, the gap in r²SCAN with a U missed measured ones by 0.5 eV on average, and was about as often too wide as too narrow.", "r²SCAN+U can choose the wrong magnetic order, or give one to a crystal that really has none."], "caution": "Some of these results are doubtful; see the notes after them.", "structure": {"cell": {"a": 6.32, "b": 6.333, "c": 9.224}, "sites": [["Ca", "4e", 0, 0.25, 0.6359], ["Co", "4c", 0.25, 0.25, 0.25], ["Sn", "4a", 0, 0, 0], ["O", "8h", 0, 0.0285, 0.2211], ["O", "8i", 0.2182, 0.25, 0.0076]], "relaxed_in": "r²SCAN+U (U = 2.3 eV on Co)", "starting_structure": "a calculated one from the Alexandria database"}, "values": {"filled_shells": {"Co 3d": {"electrons_per_atom": 7.2, "centre_eV": -2.47, "lower_mark_eV": -4.8, "upper_mark_eV": -0.3}, "Sn 5s": {"electrons_per_atom": 0.7, "centre_eV": -6.73, "lower_mark_eV": -7.2, "upper_mark_eV": -5.4}, "Sn 5p": {"electrons_per_atom": 0.9, "centre_eV": -4.38, "lower_mark_eV": -5.2, "upper_mark_eV": -2.7}, "O 2p": {"electrons_per_atom": 5.2, "centre_eV": -2.81, "lower_mark_eV": -5.2, "upper_mark_eV": -1.1}}, "shares_within_0.3_eV_of_the_valence_band_top_percent": {"Co 3d": 53, "O 2p": 42, "Ca 3d": 1, "the rest": 2}, "shares_within_0.3_eV_of_the_conduction_band_bottom_percent": {"Sn 5s": 18, "O 2p": 13, "Co 3d": 5, "Ca 3d": 2, "the rest": 63}, "shares_of_the_highest_filled_state_percent": {"O 2p": 70, "Co 3d": 26, "Ca 3d": 2, "the rest": 2}, "shares_of_the_lowest_empty_state_percent": {"Sn 5s": 17, "O 2p": 10, "Co 3d": 5, "Ca 3d": 1, "the rest": 67}}, "ground_state": {"method": "r²SCAN+U", "program": "our DFT code", "energy_above_hull_meV_per_atom": 57, "magnetic_order": "antiferromagnetic"}, "notes_on_the_results": {"notes": ["The rest of the states lies in shells that aren't named, such as most elements' outer s, or in no orbital, as between the atoms. At the conduction-band bottom it is so large that the named shells are a poor description. Most metals' empty p shells aren't projected on, so their neighbours' counts and shares take in part of that weight.", "The remaining notes are on the crystal's structure and ground state.", "The electrons with a U may settle in several states, and this is the lowest that a search found in this cell."]}, "run_times": {"this_property": ["Our DFT code, r²SCAN+U single point with density of states, 2 runs (28 atoms, 48 k-points, 486-point k-mesh for the density of states, spin-polarised): 61 to 70 s each on 16 vCPUs (AMD EPYC).", "Of these, the runs added for the analysis of the shells (methods run: r²SCAN+U) used 19 vCPU-minutes.", "Of these, the runs added for the analysis of the band edges (methods run: r²SCAN+U) used 16 vCPU-minutes.", "A calculation may also rest on runs that weren't added for it."]}}